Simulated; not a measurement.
{"series": "B in place of Al at the dislocations of AlP", "what_changes": "the dislocation", "about": "These values are gathered from the members' own records, and the series may have further members that aren't given here. A pair of members is compared in the methods that have both. The methods disagree on it if two put it in opposite orders, each by more than any stated margin, and it's otherwise too close to tell if one is within that margin. Signs are counted likewise. A percentage is null where the mean size is within the margin. Agreement between methods doesn't show that they're right.", "quantities": [{"quantity": "the binding energy at the best place found, with the Fermi level at mid-gap unless a note says otherwise, in eV (positive for attraction)", "methods_and_checks": ["Plane-wave PAW DFT, on periodic arrays of dislocations 1 to 4 nm apart. r²SCAN relaxed the structures, and the other methods are single points. This kind of calculation missed its small check against measurements. In Si, r²SCAN binds neutral O 44% and neutral B 90% more strongly than measured, and neutral Au 53% more weakly, though measurements average over sites. A weaker check of sites, mostly against images of nitride alloys, passed with 9 of 10: in eight cases in GaN, AlN and diamond (four from one experiment) r²SCAN puts the solute on the observed side of the core, as its size alone would, and in GaN it picks the dislocation that gathers more Al, but not the one that gathers more Mg. Binding energies in other hosts, and the charge levels, are unchecked."], "members": [{"member": "30° Shockley partial (Al core)", "note": "Its Fermi level is 55% of the way up the gap. In HSE06 the clean cell would itself take up charge at that Fermi level, so the neutral line isn't the true reference there.", "r²SCAN": 0.8, "HSE06": 0.76, "dielectric-dependent r²SCAN hybrid": 0.81}, {"member": "30° Shockley partial (P core)", "note": "In r²SCAN the clean cell would itself take up charge at that Fermi level, so the neutral line isn't the true reference there.", "r²SCAN": 0.36, "HSE06": 0.37, "dielectric-dependent r²SCAN hybrid": 0.37}], "agreement": {"margin": 0.03, "all methods": {"on_each_member's_sign": {"agree": 2, "disagree": 0}, "on_each_pair's_order": {"agree": 1, "disagree": 0}}, "HSE06 against r²SCAN": {"on_each_member's_sign": {"agree": 2, "disagree": 0}, "on_each_pair's_order": {"agree": 1, "disagree": 0}, "mean_difference": -0.015, "mean_absolute_difference_as_percent_of_the_mean_size": 4.3, "mean_absolute_difference_in_changes_between_members_as_percent_of_their_mean_size": 11.4}, "dielectric-dependent r²SCAN hybrid against r²SCAN": {"on_each_member's_sign": {"agree": 2, "disagree": 0}, "on_each_pair's_order": {"agree": 1, "disagree": 0}, "mean_difference": 0.01, "mean_absolute_difference_as_percent_of_the_mean_size": 1.7, "mean_absolute_difference_in_changes_between_members_as_percent_of_their_mean_size": 0.0}}}]}